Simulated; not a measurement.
{"film": "amorphous In–Sn–Zn oxide (In:Sn:Zn = 3:1:2)", "defect": "one added H", "method": "Plane-wave PAW DFT in our DFT code, at the one k-point (¼, ¼, ¼) and at the film's own fixed lattice. r²SCAN found the structures, with the middle of a smooth cutoff at 330 eV in the searches and then at 540 eV. HSE06, DD-PBE0 and HISS are single points at those structures, at 510 eV. DD-PBE0 has 1/ε∞ = 0.251 of exact exchange, by the film's calculated ε∞, and HISS is a double range-separated hybrid. An even number of electrons was relaxed without spin, and then tested for a lower magnetic state in r²SCAN, but in the hybrids only at saddles with a narrow gap. \"HSE06, relaxed\" is no single point, but has each structure converged again in HSE06. At each charge DFT relaxed starting structures about the site, and for a full shell that stayed there a learned potential proposed more. The lowest form at the site was taken, which needn't be the lowest in the cell. Where hops were searched, it then settled, step by step, into any lower minimum that it reaches with its electrons kept, either over less than 0.2 eV or, if that minimum is no hop away, by a way no higher than its lowest hop. Values are for the settled form unless they say otherwise. H was searched throughout one sphere, of radius 3.5 Å about an O, so its forms lie at different places. At +1 it's a hydroxyl. At −1 it was searched as H⁻ on metal, and separately as a hydroxyl beside two electrons that metals trap within 4.2 Å of the H, and a level takes the lower of those in each method unless it says otherwise. That second search mostly began by drawing two metals together as the O between them made way, or by making room for a lone pair on any Sn, Sb or Ge. It had no learned potential, hops or settling, so how fast its form arises is unknown, and charge 0 wasn't started from it. A formation energy has the Fermi level at the conduction edge, counts O from ½O₂ and H from ½H₂ at rest, and has Kumagai and Oba's correction for a charge's images. A level (q/q′) is the Fermi level at which those charges tie. Levels are counted from the same method's conduction edge in the perfect cell, with its atoms at rest, so a negative one is in the gap and a positive one in the band. A hop moves an O or H by over 1.5 Å to another site, or changes what an H is bonded to. It keeps any trapped electrons at every minimum and saddle on its way, and in r²SCAN has a barrier back of at least 0.15 eV. Its barrier is r²SCAN's highest saddle over the start, with no zero-point energy or correction for images. Where it has several, those within 0.1 eV of that one were tested too, and some lower ones, as where its prefactor is large. Its rate adds the waiting time over any of them that lengthens the wait by a quarter or more in some method. An untested one may still be the slowest. A rate is along that one way, and counts no time in any minimum but the start. A hop's end may fall further. A single hop may be undone, so these aren't the activation energies of diffusion. Rates are from harmonic transition-state theory with quantum modes and no thermal expansion, times Skodje and Truhlar's tunnelling factor for a parabolic barrier. A prefactor is one saddle's rate divided by exp(−barrier/kT), so it includes the zero-point energy, which the barrier leaves out. Every method's rate has r²SCAN's prefactor, in which any other mode within 15 cm⁻¹ of zero counts as 15. A site that has no such form, as one that traps nothing, has no value. A hop is a site's lowest of its sort in r²SCAN, even where the defect would sooner ionise. A site has no value where none of that sort was converged, and may have none where its search suggests a lower one, so those that have one needn't be typical. Nor has it one in a method in which the hop is shallow, with a filled level at its start or a counted saddle over the conduction edge or within 0.3 eV of it. Two sites of a cell that give the same values, as where they lead to one form, count once. Each quantity is over the sites that have it in all the methods shown, and a method that lacks over a fifth of its sites isn't shown. Sites are grouped by the metals about the vacant site, the hydroxyl's O or the hydride, and for a level about the O that was taken out.", "film's_making": "The film is modelled by 6 cubic and periodic cells of 145 atoms, with no surface and no hydrogen of their own. They're fully oxidised (In at +3, Sn at +4, Zn at +2), so no cation dopes them, and they have no carriers. A learned potential cooled each from a melt, at 30 K/ps from 1,900 to 700 K, at no pressure. Its cations began mixed at random, and cells so small can't show whether they would separate. r²SCAN relaxed the cells to zero pressure, though a cube keeps a shear stress, mostly of 1 to 2 GPa, and aged them: it put a vacancy (neutral, and +2) or a proton at each O, or a hydride beside each metal atom, relaxed, undid that and relaxed again, and kept forms that were over 0.04 eV lower with no O–O or metal–metal bond. A wider search can still find lower ones. A sputtered or ALD film isn't made so, and its structure may differ.", "known_errors": {"levels": "A random sample of defects was repeated, across some tens of amorphous oxides of In or Sn with various other cations. At the same structures, 34 r²SCAN levels differed in VASP by 0.03 eV, and 70 formation energies by 0.05 (root mean squares; 2 and 4% of the gap). From each method's conduction edge, 136 levels lay on average 0.53 eV higher in r²SCAN than in the RPA with G₀W₀'s edge, and 0.38 higher in HSE06 (20 and 14% of G₀W₀'s gap). DD-PBE0's and HISS's differed from the RPA's by 2 and 4% of it (root mean squares), though their gaps are 19 and 23% wider. None of those was a one-electron level, or that of a hydroxyl's own search. At 16 sites in ten oxides with other cations than In, Ga and Zn, about 50% more starts were added to r²SCAN's search for a hydroxyl at −1. Fourteen kept their energy within 0.05 eV. One came out 0.09 eV higher, and one 0.74 lower, which lowers its level by about a third of r²SCAN's gap. The following tests are of the same methods in amorphous In–Ga–Zn oxides. At 34 sites r²SCAN's search was repeated with twice the effort and another seed. Of their 60 forms, 49 kept their energy within 0.05 eV. Seven came out lower, by up to 0.4 eV (about 30% of r²SCAN's gap), and four higher, by up to 0.75. Forms in five compositions were relaxed again in cells eight times as large, in r²SCAN at the lower cutoff and with no new search. Some bare vacancies then gave their electrons to the band, and fell by 0.4 to 1.5 eV (30% of r²SCAN's gap or more), so the small cell can hold forms that a film wouldn't. They were all three neutral ones whose filled level lay within 0.3 eV of the conduction edge, three of 13 from there to 0.7, and seven of nine at +1 within 0.6, but none of 13 deeper forms. With electrons kept at the defect, 39 levels moved by 0.05 eV (root mean square; 4% of that gap), and 81 formation energies by 0.06, but 20 others, in which more than five atoms move over 0.5 Å, by 0.18 (15%). Those tests were made before the hydroxyl was searched at −1. With about twice the starts its energy stayed within 0.05 eV at 17 of 24 sites, fell at six, by up to 0.3 eV (about 25% of r²SCAN's gap), and rose at one, by 0.4. A site then also starts from the whole cell's other minima, which lowered about one in eight, by a median of 0.3 eV and up to 1.2. Others may be missed by as much. In cells eight times as large, 20 forms with two electrons trapped beside one H were relaxed again too. Five of the nine whose filled level lay over r²SCAN's conduction edge or within 0.3 eV of it gave them to the band, but none of 11 deeper ones. With their electrons kept, their levels moved by 0.05 eV (root mean square; 3% of r²SCAN's gap). With the hydroxyl, 13 r²SCAN levels differed in VASP by 0.02 eV (2% of the gap), and 11 lay on average 0.57 eV over the RPA's, HSE06's 0.36 over, DD-PBE0's 0.04 under and HISS's 0.06 over (19, 12, 1 and 2% of G₀W₀'s gap). The correction for images puts its whole charge at the H, which by a model of two point charges lowers its level by about 0.02 eV.", "hops": "A random sample of defects was repeated, across some tens of amorphous oxides of In or Sn with various other cations. At the same structures, 55 r²SCAN barriers differed in VASP by 0.04 eV (root mean square; 5% of their mean). Against the RPA at the same structures, 227 barriers differed by 14% of their mean in r²SCAN, 8% in HSE06, 7% in DD-PBE0 and 18% in HISS (root mean squares). On average r²SCAN's were 7% lower, and HISS's 7% higher. The following tests are of the same methods in amorphous In–Ga–Zn oxides, and not in this film. At 34 sites r²SCAN's search was repeated with twice the effort and another seed. Of their 50 lowest barriers, 37 stayed within 0.05 eV. The rest moved by a median of 24%, and three several-fold, mostly as the defect began in another form. At the full cutoff and with opposite finite differences, 12 hops' r²SCAN prefactors moved by 0.08 of a decade (root mean square; 20%), but the harmonic approximation itself wasn't tested. Converged again in cells eight times as large, in r²SCAN at the lower cutoff, 61 barriers moved by 0.10 eV (root mean square; 12% of their mean), and most where the defect rearranges the film widely. Nine more had saddles whose filled level lay over r²SCAN's conduction edge or within 0.3 eV of it, and at least four of those ionised. Even with their electrons kept at the defect, the nine fell by 25% on average (17% in HSE06 at those structures), and two by over 75%. "}, "lab_check": {"levels": "Nothing that this method gives for defects in this film has been checked against measurements. Against six measured amorphous oxides with Sn or Mg, HSE06's gaps were on average 31% too narrow, and HISS's and DD-PBE0's 12 and 15% off (root mean squares). What follows is of the same method in oxides of In, Ga and Zn alone. We found no measured thermodynamic level or formation energy of this defect in an amorphous film, so those and their trends with composition are unchecked. r²SCAN and HSE06 make H a shallow donor in crystalline ZnO, In₂O₃ and β-Ga₂O₃, as H or muonium is observed to be, while DD-PBE0 and HISS put its (+1/−1) level 0.3 eV under β-Ga₂O₃'s conduction edge. In dense amorphous InGaZnO₄ each method makes the lowest H⁺ stabler than the lowest H⁻ up to the conduction edge, in all eight cells, and in HSE06 no neutral atom was stable at any of 58 sites, as measured carriers and muons imply. A hydroxyl beside two trapped electrons, which was searched after that check, is stabler than the cell's lowest H⁺ at the edge in one of them in DD-PBE0 and HISS, and in none in r²SCAN or HSE06. With no bar set, H⁻'s filled level there (at the 50 or so sites where it stood out from the valence band) was on average 27% shallower in HSE06 than a measured state that grows with H but may be OH's, and 3 to 6% deeper in HISS and DD-PBE0. Five of hydrogen's harmonic wavenumbers in crystalline ZnO and In₂O₃ were 5.3% from measured ones in r²SCAN (root mean square, with the stretches' anharmonicity taken out), which just misses our bar of 5%. HSE06's gap of amorphous InGaZnO₄ is 21% under measured ones, and DD-PBE0's and HISS's are 8 to 9% over.", "hops": "Nothing that this method gives for defects in this film has been checked against measurements. Against six measured amorphous oxides with Sn or Mg, HSE06's gaps were on average 31% too narrow, and HISS's and DD-PBE0's 12 and 15% off (root mean squares). What follows is of the same method in oxides of In, Ga and Zn alone. We found no measurement of single hops in a film, or of H⁻'s, so only H⁺'s long-range diffusion was tested. For H⁺ in crystalline In₂O₃, HSE06's diffusivity at 450 °C was 6 times the measured one, within our bar of 30 times, but its activation energy was 44% (0.21 eV) too high, which misses our bar of 25%. In amorphous InGaZnO₄, HSE06's diffusivity (a geometric mean of eight cells) was off from four measured ones by a factor of 12 (from the logarithms' root mean square), within the bar of 30, being about 12 times too low at 100 °C and 19 times too high at 400. Its activation energy was 54% (0.44 eV) over the slope through those four, which misses the bar of 25%, and the other methods' were 46 to 68% over. The search was widened after the first comparison, in which HSE06 had a factor of 14 and 61%. The four are from one study, by way of a later paper's figure, of films rich in H whose ratio we took to be 1:1:1, and don't lie on one line: deuterium's slope up to 200 °C is 0.89 eV, and H's from 300 °C is 1.29. In crystalline ZnO, where we set no bar as measured slopes disagree, HSE06's diffusivity at 300 °C was about 85 times two measured ones, which traps may lower. Models of films' anneals and transistors' drift that were built on like calculations have missed their tests against measurements."}, "density_g/cm³": 6.55, "sites": "18 in 6 cells, each chosen at random, apart from its cell's others", "mean_gap_eV": {"r²SCAN": 1.03, "HSE06": 2.09, "DD-PBE0": 2.79, "HISS": 3.0, "HSE06, relaxed": 2.16}, "sites_that_trap_no_further_electrons_in_r²SCAN,_which_alone_searched_them": 0, "other_sites_by_their_stable_charge_at_the_conduction_edge,_before_any_hop": {"r²SCAN": {"+1": 18}, "HSE06": {"+1": 18}, "DD-PBE0": {"+1": 18}, "HISS": {"+1": 18}, "HSE06, relaxed": {"+1": 16}}, "sites_whose_lowest_way_out_found_in_r²SCAN_is_to_ionise,_by_charge": {"−1": 4}, "the level (+1/−1) from the conduction edge, in eV": {"sites": 16, "mean": {"r²SCAN": 1.08, "HSE06": 0.9, "DD-PBE0": 0.6, "HISS": 0.57, "HSE06, relaxed": 0.86}, "standard_deviation": {"r²SCAN": 0.16, "HSE06": 0.16, "DD-PBE0": 0.16, "HISS": 0.18, "HSE06, relaxed": 0.16}, "least": {"r²SCAN": 0.78, "HSE06": 0.65, "DD-PBE0": 0.34, "HISS": 0.31, "HSE06, relaxed": 0.61}, "most": {"r²SCAN": 1.44, "HSE06": 1.24, "DD-PBE0": 0.94, "HISS": 0.88, "HSE06, relaxed": 1.19}, "note": "At 11 of those 16 sites it rests on a form that is shallow in r²SCAN, with a filled level over the conduction edge or within 0.3 eV of it, and half or more of such forms ionised in a larger cell of an In–Ga–Zn oxide."}, "the level (+1/−1) from the conduction edge once each charge has made the most downhill of its lowest few hops, if any, in eV": {"sites": 16, "mean": {"r²SCAN": 1.09, "HSE06": 0.91, "DD-PBE0": 0.61, "HISS": 0.59, "HSE06, relaxed": 0.87}, "standard_deviation": {"r²SCAN": 0.15, "HSE06": 0.16, "DD-PBE0": 0.16, "HISS": 0.17, "HSE06, relaxed": 0.16}, "least": {"r²SCAN": 0.78, "HSE06": 0.65, "DD-PBE0": 0.34, "HISS": 0.31, "HSE06, relaxed": 0.61}, "most": {"r²SCAN": 1.44, "HSE06": 1.24, "DD-PBE0": 0.94, "HISS": 0.88, "HSE06, relaxed": 1.19}, "note": "At 11 of those 16 sites it rests on a form that is shallow in r²SCAN, with a filled level over the conduction edge or within 0.3 eV of it, and half or more of such forms ionised in a larger cell of an In–Ga–Zn oxide."}, "the formation energy at charge +1, in eV": {"sites": 18, "mean": {"r²SCAN": -1.26, "HSE06": -1.11, "DD-PBE0": -0.8, "HISS": -0.74, "HSE06, relaxed": -1.07}, "standard_deviation": {"r²SCAN": 0.16, "HSE06": 0.16, "DD-PBE0": 0.16, "HISS": 0.2, "HSE06, relaxed": 0.16}, "least": {"r²SCAN": -1.5, "HSE06": -1.35, "DD-PBE0": -1.04, "HISS": -1.03, "HSE06, relaxed": -1.31}, "most": {"r²SCAN": -0.88, "HSE06": -0.75, "DD-PBE0": -0.45, "HISS": -0.39, "HSE06, relaxed": -0.71}, "HSE06's_mean_by_the_metals": {"In2": "-1.21 at 3 sites", "In2Zn": "-1.09 at 5 sites", "InSnZn": "-1.07 at 4 sites"}}, "the formation energy at charge −1, in eV": {"sites": 16, "mean": {"r²SCAN": 0.89, "HSE06": 0.69, "DD-PBE0": 0.38, "HISS": 0.4, "HSE06, relaxed": 0.63}, "standard_deviation": {"r²SCAN": 0.27, "HSE06": 0.28, "DD-PBE0": 0.28, "HISS": 0.33, "HSE06, relaxed": 0.28}, "least": {"r²SCAN": 0.28, "HSE06": 0.13, "DD-PBE0": -0.19, "HISS": -0.28, "HSE06, relaxed": 0.11}, "most": {"r²SCAN": 1.42, "HSE06": 1.16, "DD-PBE0": 0.85, "HISS": 0.82, "HSE06, relaxed": 1.11}, "note": "At 11 of those 16 sites it rests on a form that is shallow in r²SCAN, with a filled level over the conduction edge or within 0.3 eV of it, and half or more of such forms ionised in a larger cell of an In–Ga–Zn oxide."}, "the highest filled Kohn–Sham level with over 8% on H, where that is near or over the valence edge, at charge −1, from the conduction edge, in eV": {"sites": 16, "mean": {"HSE06": -1.68, "DD-PBE0": -2.37, "HISS": -2.5, "HSE06, relaxed": -1.75}, "standard_deviation": {"HSE06": 0.16, "DD-PBE0": 0.16, "HISS": 0.18, "HSE06, relaxed": 0.15}, "least": {"HSE06": -1.88, "DD-PBE0": -2.58, "HISS": -2.73, "HSE06, relaxed": -1.93}, "most": {"HSE06": -1.24, "DD-PBE0": -1.93, "HISS": -2.01, "HSE06, relaxed": -1.29}, "HSE06's_mean_by_the_metals": {"In2": "-1.77 at 4 sites", "InZn": "-1.55 at 4 sites"}, "note": "It leaves out any site whose level is buried in the valence band in one of these methods, and so may be too shallow."}, "the trapped electrons' Kohn–Sham level, where it's the highest filled one, at charge −1, from the conduction edge, in eV": {"sites": 15, "mean": {"r²SCAN": -0.16, "HSE06": -0.71, "DD-PBE0": -1.37, "HISS": -1.24, "HSE06, relaxed": -0.84}, "standard_deviation": {"r²SCAN": 0.22, "HSE06": 0.28, "DD-PBE0": 0.29, "HISS": 0.35, "HSE06, relaxed": 0.25}, "least": {"r²SCAN": -0.58, "HSE06": -1.2, "DD-PBE0": -1.87, "HISS": -1.81, "HSE06, relaxed": -1.22}, "most": {"r²SCAN": 0.14, "HSE06": -0.28, "DD-PBE0": -0.92, "HISS": -0.66, "HSE06, relaxed": -0.46}, "note": "It leaves out any site whose level is buried in the valence band in one of these methods, and so may be too shallow. At 11 of those 15 sites it rests on a form that is shallow in r²SCAN, with a filled level over the conduction edge or within 0.3 eV of it, and half or more of such forms ionised in a larger cell of an In–Ga–Zn oxide."}, "the level (+1/−1) from the conduction edge with H⁻ alone at −1, in eV": {"sites": 18, "mean": {"r²SCAN": 1.36, "HSE06": 1.23, "DD-PBE0": 0.92, "HISS": 0.85, "HSE06, relaxed": 1.19}, "standard_deviation": {"r²SCAN": 0.16, "HSE06": 0.18, "DD-PBE0": 0.18, "HISS": 0.22, "HSE06, relaxed": 0.17}, "least": {"r²SCAN": 1.07, "HSE06": 0.88, "DD-PBE0": 0.56, "HISS": 0.39, "HSE06, relaxed": 0.83}, "most": {"r²SCAN": 1.67, "HSE06": 1.5, "DD-PBE0": 1.2, "HISS": 1.14, "HSE06, relaxed": 1.46}}, "the formation energy at charge −1 with H⁻ alone, in eV": {"sites": 18, "mean": {"r²SCAN": 1.46, "HSE06": 1.35, "DD-PBE0": 1.04, "HISS": 0.95, "HSE06, relaxed": 1.31}, "standard_deviation": {"r²SCAN": 0.21, "HSE06": 0.23, "DD-PBE0": 0.24, "HISS": 0.31, "HSE06, relaxed": 0.23}, "least": {"r²SCAN": 1.15, "HSE06": 1.0, "DD-PBE0": 0.68, "HISS": 0.36, "HSE06, relaxed": 0.96}, "most": {"r²SCAN": 1.87, "HSE06": 1.69, "DD-PBE0": 1.37, "HISS": 1.39, "HSE06, relaxed": 1.65}, "HSE06's_mean_by_the_metals": {"In2": "1.33 at 5 sites", "InSn": "1.36 at 3 sites", "InZn": "1.37 at 4 sites"}}, "the energy at charge −1 of the hydroxyl beside trapped electrons, over H⁻'s, in eV": {"sites": 16, "mean": {"r²SCAN": -0.59, "HSE06": -0.7, "DD-PBE0": -0.69, "HISS": -0.59, "HSE06, relaxed": -0.71}, "standard_deviation": {"r²SCAN": 0.36, "HSE06": 0.39, "DD-PBE0": 0.39, "HISS": 0.47, "HSE06, relaxed": 0.39}, "least": {"r²SCAN": -1.44, "HSE06": -1.4, "DD-PBE0": -1.39, "HISS": -1.36, "HSE06, relaxed": -1.38}, "most": {"r²SCAN": -0.06, "HSE06": -0.06, "DD-PBE0": -0.06, "HISS": 0.07, "HSE06, relaxed": -0.09}, "note": "At 11 of those 16 sites it rests on a form that is shallow in r²SCAN, with a filled level over the conduction edge or within 0.3 eV of it, and half or more of such forms ionised in a larger cell of an In–Ga–Zn oxide."}, "the barrier of the lowest hop found at charge +1 (the proton moves to another O), in eV": {"sites": 16, "mean": {"r²SCAN": 0.56, "HSE06": 0.56, "DD-PBE0": 0.57, "HISS": 0.6, "HSE06, relaxed": 0.56}, "standard_deviation": {"r²SCAN": 0.21, "HSE06": 0.21, "DD-PBE0": 0.21, "HISS": 0.25, "HSE06, relaxed": 0.21}, "least": {"r²SCAN": 0.21, "HSE06": 0.24, "DD-PBE0": 0.23, "HSE06, relaxed": 0.23}, "most": {"r²SCAN": 0.99, "HSE06": 0.97, "DD-PBE0": 0.98, "HISS": 1.05, "HSE06, relaxed": 0.96}, "HSE06's_mean_by_the_metals": {"In2": "0.69 at 3 sites", "In2Zn": "0.47 at 4 sites", "InSnZn": "0.55 at 4 sites"}}, "log10 of the rate per second of the lowest hop found at charge +1 (the proton moves to another O), at 100 °C": {"sites": 16, "mean": {"r²SCAN": 6.4, "HSE06": 6.3, "DD-PBE0": 6.2, "HISS": 5.6, "HSE06, relaxed": 6.2}, "standard_deviation": {"r²SCAN": 2.8, "HSE06": 2.7, "DD-PBE0": 2.7, "HISS": 2.8, "HSE06, relaxed": 2.8}}, "log10 of the rate per second of the lowest hop found at charge +1 (the proton moves to another O), at 250 °C": {"sites": 16, "mean": {"r²SCAN": 8.2, "HSE06": 8.1, "DD-PBE0": 8.1, "HISS": 7.7, "HSE06, relaxed": 8.1}, "standard_deviation": {"r²SCAN": 2.0, "HSE06": 1.9, "DD-PBE0": 1.9, "HISS": 1.9, "HSE06, relaxed": 1.9}}, "log10 of the rate per second of the lowest hop found at charge +1 (the proton moves to another O), at 400 °C": {"sites": 16, "mean": {"r²SCAN": 9.3, "HSE06": 9.2, "DD-PBE0": 9.2, "HISS": 8.8, "HSE06, relaxed": 9.2}, "standard_deviation": {"r²SCAN": 1.5, "HSE06": 1.5, "DD-PBE0": 1.5, "HISS": 1.5, "HSE06, relaxed": 1.5}}, "the barrier of the lowest hop found at charge −1 (H moves among the metals), in eV": {"sites": 17, "mean": {"HSE06": 0.82, "DD-PBE0": 0.82, "HISS": 0.92, "HSE06, relaxed": 0.81}, "standard_deviation": {"HSE06": 0.53, "DD-PBE0": 0.53, "HISS": 0.63, "HSE06, relaxed": 0.52}, "least": {"HSE06": 0.2, "DD-PBE0": 0.2, "HISS": 0.11, "HSE06, relaxed": 0.22}, "most": {"HSE06": 2.09, "DD-PBE0": 2.11, "HISS": 2.43, "HSE06, relaxed": 2.06}, "HSE06's_mean_by_the_metals": {"In2": "0.97 at 5 sites", "InSn": "0.52 at 3 sites", "InZn": "0.99 at 3 sites"}, "note": "In r²SCAN the defect would probably ionise first at 4 of them, and the hop is shallow at 6 of them, where a larger cell would probably lower its barrier."}, "log10 of the rate per second of the lowest hop found at charge −1 (H moves among the metals), at 100 °C": {"sites": 16, "mean": {"HSE06": 2.6, "DD-PBE0": 2.5, "HISS": 1.2, "HSE06, relaxed": 2.6}, "standard_deviation": {"HSE06": 6.8, "DD-PBE0": 6.9, "HISS": 8.1, "HSE06, relaxed": 6.7}}, "log10 of the rate per second of the lowest hop found at charge −1 (H moves among the metals), at 250 °C": {"sites": 16, "mean": {"HSE06": 5.6, "DD-PBE0": 5.6, "HISS": 4.6, "HSE06, relaxed": 5.7}, "standard_deviation": {"HSE06": 4.8, "DD-PBE0": 4.8, "HISS": 5.6, "HSE06, relaxed": 4.7}}, "log10 of the rate per second of the lowest hop found at charge −1 (H moves among the metals), at 400 °C": {"sites": 16, "mean": {"HSE06": 7.3, "DD-PBE0": 7.3, "HISS": 6.6, "HSE06, relaxed": 7.4}, "standard_deviation": {"HSE06": 3.6, "DD-PBE0": 3.7, "HISS": 4.3, "HSE06, relaxed": 3.6}, "note": "At 1 of the 18 sites the hop is too fast for the theory in some method, and the mean takes its formula's rate all the same, up to kT/h."}, "the barrier of the lowest hop found at charge −1 (from H on metal to a hydroxyl), in eV": {"sites": 6, "mean": {"HSE06": 0.84, "DD-PBE0": 0.86, "HISS": 1.03, "HSE06, relaxed": 0.84}, "standard_deviation": {"HSE06": 0.33, "DD-PBE0": 0.33, "HISS": 0.37, "HSE06, relaxed": 0.32}, "least": {"HSE06": 0.58, "DD-PBE0": 0.6, "HISS": 0.71, "HSE06, relaxed": 0.58}, "most": {"HSE06": 1.45, "DD-PBE0": 1.46, "HISS": 1.72, "HSE06, relaxed": 1.44}, "note": "In r²SCAN the defect would probably ionise first at 1 of them, and the hop is shallow at 5 of them, where a larger cell would probably lower its barrier."}, "log10 of the rate per second of the lowest hop found at charge −1 (from H on metal to a hydroxyl), at 100 °C": {"sites": 5, "mean": {"HSE06": 4.5, "DD-PBE0": 4.3, "HISS": 2.2, "HSE06, relaxed": 4.5}, "standard_deviation": {"HSE06": 2.4, "DD-PBE0": 2.4, "HISS": 2.6, "HSE06, relaxed": 2.4}}, "log10 of the rate per second of the lowest hop found at charge −1 (from H on metal to a hydroxyl), at 250 °C": {"sites": 5, "mean": {"HSE06": 6.9, "DD-PBE0": 6.8, "HISS": 5.3, "HSE06, relaxed": 6.9}, "standard_deviation": {"HSE06": 1.8, "DD-PBE0": 1.8, "HISS": 2.0, "HSE06, relaxed": 1.8}}, "log10 of the rate per second of the lowest hop found at charge −1 (from H on metal to a hydroxyl), at 400 °C": {"sites": 5, "mean": {"HSE06": 8.3, "DD-PBE0": 8.2, "HISS": 7.1, "HSE06, relaxed": 8.3}, "standard_deviation": {"HSE06": 1.5, "DD-PBE0": 1.5, "HISS": 1.6, "HSE06, relaxed": 1.5}}}